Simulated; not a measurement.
{"series": "Fluorite oxides with 2 N on anion sites and 1 anion vacancy, in a cell of 32 formula units, as a (111) film at 0% strain", "what_changes": "the host", "about": "These values are gathered from the members' own records, and the series may have further members that aren't given here. A pair of members is compared in the methods that have both. The methods disagree on it if two put it in opposite orders, each by more than any stated margin, and it's otherwise too close to tell if one is within that margin. Signs are counted likewise. A percentage is null where the mean size is within the margin. Agreement between methods doesn't show that they're right.", "quantities": [{"quantity": "the monoclinic (P2₁/c) phase's energy over that of the polar phase in the film's named orientation, in meV per formula unit", "methods_and_checks": ["DFT, from structures that the learned potential PET-MAD proposed. Each semilocal functional has its own relaxations, and any other method is a single point on those of r²SCAN+rVV10. A film is a bulk cell, strained from its own composition's stress-free polar phase. This phase takes its lowest orientation on that plane in r²SCAN+rVV10, while the polar one that it's set against isn't turned. The other methods mostly keep that orientation, which needn't be their lowest. The nearest checks against measurements follow, for r²SCAN+rVV10. The tetragonal phase's energy over the monoclinic's at 0 K, against the heats of that change in hot HfO2 and ZrO2: 28% too high on 2 values (mark 30%); the change is 98% off. This missed our marks. Whether the dopants with which one lab found a high remanent polarisation (Y, La, Sr, Ba, Nd, Sm and Er) favour polar over monoclinic HfO2, at 6.25%, more than those with a low one (Al, Ga, In, Mg, Co and Ni): 42 of 42 pairs go the right way. This met our marks. The order within either group wasn't tested. Which way HfO2's phases move with more Y, Sr, Ba, Mg or Ce, against experiment: 5 of 6 go the right way. This met our marks. The wrong one is Mg's."], "members": [{"member": "Hf0.5Zr0.5O2", "note": "Its own record lists a doubt. The cell that is listed as the monoclinic phase is strongly distorted, and lies 32% of the way to the tetragonal phase.", "r²SCAN": 21.5, "PBEsol": 31.8, "LDA": 51.9, "HSE06": 9.7}, {"member": "HfO2", "note": "Its own record lists a doubt. The cell that is listed as the monoclinic phase is strongly distorted, and lies 27% of the way to the tetragonal phase.", "r²SCAN": 20.9, "PBEsol": 32.2, "LDA": 53.0, "HSE06": 7.1}, {"member": "ZrO2", "note": "Its own record lists a doubt. The cell that is listed as the monoclinic phase is strongly distorted, and lies 38% of the way to the tetragonal phase. In LDA, the monoclinic phase relaxed to a structure nearer to the tetragonal phase.", "r²SCAN": 26.3, "PBEsol": 35.3, "HSE06": 16.7}]}, {"quantity": "the tetragonal (P4₂/nmc) phase's energy over that of the polar phase in the film's named orientation, in meV per formula unit", "methods_and_checks": ["DFT, from structures that the learned potential PET-MAD proposed. Each semilocal functional has its own relaxations, and any other method is a single point on those of r²SCAN+rVV10. A film is a bulk cell, strained from its own composition's stress-free polar phase. This phase takes its lowest orientation on that plane in r²SCAN+rVV10, while the polar one that it's set against isn't turned. The other methods mostly keep that orientation, which needn't be their lowest. The nearest checks against measurements follow, for r²SCAN+rVV10. The tetragonal phase's energy over the monoclinic's at 0 K, against the heats of that change in hot HfO2 and ZrO2: 28% too high on 2 values (mark 30%); the change is 98% off. This missed our marks. Whether the dopants with which one lab found a high remanent polarisation (Y, La, Sr, Ba, Nd, Sm and Er) favour polar over monoclinic HfO2, at 6.25%, more than those with a low one (Al, Ga, In, Mg, Co and Ni): 42 of 42 pairs go the right way. This met our marks. The order within either group wasn't tested. Which way HfO2's phases move with more Y, Sr, Ba, Mg or Ce, against experiment: 5 of 6 go the right way. This met our marks. The wrong one is Mg's."], "members": [{"member": "Hf0.5Zr0.5O2", "note": "Its own record lists a doubt. Of the Hf and Zr that could have eight bonds in the tetragonal cell, fewer keep them in r²SCAN (61%) than in r²SCAN+rVV10 (86%). So that cell has distorted there, and part of the difference between the functionals is one of structure.", "r²SCAN+rVV10": 28.4, "PBEsol": 28.9, "LDA": 16.2, "HSE06": 32.3}, {"member": "HfO2", "note": "Its own record lists a doubt. The cell that is listed as tetragonal is so only on average. It has distorted with the cell's own period, and only 61% of the Hf and Zr that could have eight bonds keep them. An undistorted tetragonal phase would lie higher.", "r²SCAN+rVV10": 54.9, "r²SCAN": 56.7, "PBEsol": 51.2, "LDA": 45.9, "HSE06": 51.1}, {"member": "ZrO2", "r²SCAN+rVV10": 10.9, "r²SCAN": 16.5, "PBEsol": 12.6, "LDA": -3.9, "HSE06": 18.2}]}, {"quantity": "the best-oriented polar phase's energy over that of the polar phase in the film's named orientation, in meV per formula unit", "methods_and_checks": ["DFT, from structures that the learned potential PET-MAD proposed. Each semilocal functional has its own relaxations, and any other method is a single point on those of r²SCAN+rVV10. A film is a bulk cell, strained from its own composition's stress-free polar phase. This phase takes its lowest orientation on that plane in r²SCAN+rVV10, while the polar one that it's set against isn't turned. The other methods mostly keep that orientation, which needn't be their lowest. The nearest checks against measurements follow, for r²SCAN+rVV10. The tetragonal phase's energy over the monoclinic's at 0 K, against the heats of that change in hot HfO2 and ZrO2: 28% too high on 2 values (mark 30%); the change is 98% off. This missed our marks. Whether the dopants with which one lab found a high remanent polarisation (Y, La, Sr, Ba, Nd, Sm and Er) favour polar over monoclinic HfO2, at 6.25%, more than those with a low one (Al, Ga, In, Mg, Co and Ni): 42 of 42 pairs go the right way. This met our marks. The order within either group wasn't tested. Which way HfO2's phases move with more Y, Sr, Ba, Mg or Ce, against experiment: 5 of 6 go the right way. This met our marks. The wrong one is Mg's."], "members": [{"member": "Hf0.5Zr0.5O2", "r²SCAN+rVV10": 0.0, "r²SCAN": 0.0, "PBEsol": 0.0, "LDA": 0.0, "HSE06": 0.0}, {"member": "HfO2", "r²SCAN+rVV10": 0.0, "r²SCAN": 0.0, "PBEsol": 0.0, "LDA": 0.0, "HSE06": 0.0}, {"member": "ZrO2", "r²SCAN+rVV10": 0.0, "r²SCAN": 0.0, "PBEsol": 0.0, "LDA": 0.0, "HSE06": 0.0}], "agreement": {"margin": 2.0, "all methods": {"on_each_member's_sign": {"agree": 0, "disagree": 0, "too_close_to_tell": 3}, "on_each_pair's_order": {"agree": 0, "disagree": 0, "too_close_to_tell": 3}}, "r²SCAN against r²SCAN+rVV10": {"on_each_member's_sign": {"agree": 0, "disagree": 0, "too_close_to_tell": 3}, "on_each_pair's_order": {"agree": 0, "disagree": 0, "too_close_to_tell": 3}, "mean_difference": 0.0, "mean_absolute_difference_as_percent_of_the_mean_size": null, "mean_absolute_difference_in_changes_between_members_as_percent_of_their_mean_size": null}, "PBEsol against r²SCAN+rVV10": {"on_each_member's_sign": {"agree": 0, "disagree": 0, "too_close_to_tell": 3}, "on_each_pair's_order": {"agree": 0, "disagree": 0, "too_close_to_tell": 3}, "mean_difference": 0.0, "mean_absolute_difference_as_percent_of_the_mean_size": null, "mean_absolute_difference_in_changes_between_members_as_percent_of_their_mean_size": null}, "LDA against r²SCAN+rVV10": {"on_each_member's_sign": {"agree": 0, "disagree": 0, "too_close_to_tell": 3}, "on_each_pair's_order": {"agree": 0, "disagree": 0, "too_close_to_tell": 3}, "mean_difference": 0.0, "mean_absolute_difference_as_percent_of_the_mean_size": null, "mean_absolute_difference_in_changes_between_members_as_percent_of_their_mean_size": null}, "HSE06 against r²SCAN+rVV10": {"on_each_member's_sign": {"agree": 0, "disagree": 0, "too_close_to_tell": 3}, "on_each_pair's_order": {"agree": 0, "disagree": 0, "too_close_to_tell": 3}, "mean_difference": 0.0, "mean_absolute_difference_as_percent_of_the_mean_size": null, "mean_absolute_difference_in_changes_between_members_as_percent_of_their_mean_size": null}}}, {"quantity": "the polar phase's gap, in eV", "methods_and_checks": ["DFT, from structures that the learned potential PET-MAD proposed. Each semilocal functional has its own relaxations, and any other method is a single point on those of r²SCAN+rVV10. A film is a bulk cell, strained from its own composition's stress-free polar phase. The gap counts a defect's level. The nearest checks against measurements follow. The HSE06 gap, against a film of Hf0.5Zr0.5O2: 6% too high on 1 value (mark 10%). This met our marks."], "members": [{"member": "Hf0.5Zr0.5O2", "r²SCAN+rVV10": 3.67, "r²SCAN": 3.72, "PBEsol": 3.3, "LDA": 3.27, "HSE06": 4.64}, {"member": "HfO2", "r²SCAN+rVV10": 3.8, "r²SCAN": 3.87, "PBEsol": 3.41, "LDA": 3.38, "HSE06": 4.79}, {"member": "ZrO2", "r²SCAN+rVV10": 3.67, "r²SCAN": 3.72, "PBEsol": 3.29, "LDA": 3.27, "HSE06": 4.64}], "agreement": {"margin": 0.03, "all methods": {"on_each_member's_sign": {"agree": 3, "disagree": 0}, "on_each_pair's_order": {"agree": 2, "disagree": 0, "too_close_to_tell": 1}}, "r²SCAN against r²SCAN+rVV10": {"on_each_member's_sign": {"agree": 3, "disagree": 0}, "on_each_pair's_order": {"agree": 2, "disagree": 0, "too_close_to_tell": 1}, "mean_difference": 0.0567, "mean_absolute_difference_as_percent_of_the_mean_size": 1.5, "mean_absolute_difference_in_changes_between_members_as_percent_of_their_mean_size": 15.4}, "PBEsol against r²SCAN+rVV10": {"on_each_member's_sign": {"agree": 3, "disagree": 0}, "on_each_pair's_order": {"agree": 2, "disagree": 0, "too_close_to_tell": 1}, "mean_difference": -0.38, "mean_absolute_difference_as_percent_of_the_mean_size": 10.2, "mean_absolute_difference_in_changes_between_members_as_percent_of_their_mean_size": 15.4}, "LDA against r²SCAN+rVV10": {"on_each_member's_sign": {"agree": 3, "disagree": 0}, "on_each_pair's_order": {"agree": 2, "disagree": 0, "too_close_to_tell": 1}, "mean_difference": -0.407, "mean_absolute_difference_as_percent_of_the_mean_size": 11.0, "mean_absolute_difference_in_changes_between_members_as_percent_of_their_mean_size": 15.4}, "HSE06 against r²SCAN+rVV10": {"on_each_member's_sign": {"agree": 3, "disagree": 0}, "on_each_pair's_order": {"agree": 2, "disagree": 0, "too_close_to_tell": 1}, "mean_difference": 0.977, "mean_absolute_difference_as_percent_of_the_mean_size": 26.3, "mean_absolute_difference_in_changes_between_members_as_percent_of_their_mean_size": 15.4}}}, {"quantity": "the barrier to uniform reversal by the tetragonal structure, in meV per formula unit", "methods_and_checks": ["DFT, from structures that the learned potential PET-MAD proposed. Each semilocal functional has its own relaxations, and any other method is a single point on those of r²SCAN+rVV10. A film is a bulk cell, strained from its own composition's stress-free polar phase. A barrier is its top over the starting state, so it leaves out the larger climb from any lower structure on the way. Barriers have no measured values. The nearest checks against measurements follow, for r²SCAN+rVV10. The steepest slope of a uniform reversal's energy against its polarisation, on the route where it's least, against the coercive fields along c of (111) HfO2 films with Ce, Y or Zr: 7.7 times as large on 5 values (mark 50%). This missed our marks. Films switch by nuclei and moving walls."], "members": [{"member": "Hf0.5Zr0.5O2", "r²SCAN+rVV10": 49.9, "r²SCAN": 51.2, "PBEsol": 48.5, "LDA": 43.7, "HSE06": 49.8}, {"member": "HfO2", "r²SCAN+rVV10": 70.9, "r²SCAN": 72.2, "PBEsol": 67.2, "LDA": 63.9, "HSE06": 67.7}, {"member": "ZrO2", "r²SCAN+rVV10": 32.8, "r²SCAN": 32.9, "PBEsol": 32.6, "LDA": 28.6, "HSE06": 32.2}], "agreement": {"margin": 2.0, "all methods": {"on_each_member's_sign": {"agree": 3, "disagree": 0}, "on_each_pair's_order": {"agree": 3, "disagree": 0}}, "r²SCAN against r²SCAN+rVV10": {"on_each_member's_sign": {"agree": 3, "disagree": 0}, "on_each_pair's_order": {"agree": 3, "disagree": 0}, "mean_difference": 0.9, "mean_absolute_difference_as_percent_of_the_mean_size": 1.8, "mean_absolute_difference_in_changes_between_members_as_percent_of_their_mean_size": 3.1}, "PBEsol against r²SCAN+rVV10": {"on_each_member's_sign": {"agree": 3, "disagree": 0}, "on_each_pair's_order": {"agree": 3, "disagree": 0}, "mean_difference": -1.77, "mean_absolute_difference_as_percent_of_the_mean_size": 3.5, "mean_absolute_difference_in_changes_between_members_as_percent_of_their_mean_size": 9.2}, "LDA against r²SCAN+rVV10": {"on_each_member's_sign": {"agree": 3, "disagree": 0}, "on_each_pair's_order": {"agree": 3, "disagree": 0}, "mean_difference": -5.8, "mean_absolute_difference_as_percent_of_the_mean_size": 11.3, "mean_absolute_difference_in_changes_between_members_as_percent_of_their_mean_size": 7.3}, "HSE06 against r²SCAN+rVV10": {"on_each_member's_sign": {"agree": 3, "disagree": 0}, "on_each_pair's_order": {"agree": 3, "disagree": 0}, "mean_difference": -1.3, "mean_absolute_difference_as_percent_of_the_mean_size": 2.5, "mean_absolute_difference_in_changes_between_members_as_percent_of_their_mean_size": 8.1}}}, {"quantity": "the barrier to uniform reversal across the cation planes, in meV per formula unit", "methods_and_checks": ["DFT, from structures that the learned potential PET-MAD proposed. Each semilocal functional has its own relaxations, and any other method is a single point on those of r²SCAN+rVV10. A film is a bulk cell, strained from its own composition's stress-free polar phase. A barrier is its top over the starting state, so it leaves out the larger climb from any lower structure on the way. Barriers have no measured values. The nearest checks against measurements follow, for r²SCAN+rVV10. The steepest slope of a uniform reversal's energy against its polarisation, on the route where it's least, against the coercive fields along c of (111) HfO2 films with Ce, Y or Zr: 7.7 times as large on 5 values (mark 50%). This missed our marks. Films switch by nuclei and moving walls."], "members": [{"member": "Hf0.5Zr0.5O2", "r²SCAN+rVV10": 167.1, "r²SCAN": 177.1, "PBEsol": 166.3, "LDA": 166.1, "HSE06": 194.5}, {"member": "HfO2", "r²SCAN+rVV10": 184.7, "r²SCAN": 194.6, "PBEsol": 181.8, "LDA": 181.6, "HSE06": 208.6}, {"member": "ZrO2", "r²SCAN+rVV10": 147.4, "r²SCAN": 157.3, "PBEsol": 148.7, "LDA": 149.9, "HSE06": 176.3}], "agreement": {"margin": 2.0, "all methods": {"on_each_member's_sign": {"agree": 3, "disagree": 0}, "on_each_pair's_order": {"agree": 3, "disagree": 0}}, "r²SCAN against r²SCAN+rVV10": {"on_each_member's_sign": {"agree": 3, "disagree": 0}, "on_each_pair's_order": {"agree": 3, "disagree": 0}, "mean_difference": 9.93, "mean_absolute_difference_as_percent_of_the_mean_size": 6.0, "mean_absolute_difference_in_changes_between_members_as_percent_of_their_mean_size": 0.3}, "PBEsol against r²SCAN+rVV10": {"on_each_member's_sign": {"agree": 3, "disagree": 0}, "on_each_pair's_order": {"agree": 3, "disagree": 0}, "mean_difference": -0.8, "mean_absolute_difference_as_percent_of_the_mean_size": 1.0, "mean_absolute_difference_in_changes_between_members_as_percent_of_their_mean_size": 11.3}, "LDA against r²SCAN+rVV10": {"on_each_member's_sign": {"agree": 3, "disagree": 0}, "on_each_pair's_order": {"agree": 3, "disagree": 0}, "mean_difference": -0.533, "mean_absolute_difference_as_percent_of_the_mean_size": 1.3, "mean_absolute_difference_in_changes_between_members_as_percent_of_their_mean_size": 15.0}, "HSE06 against r²SCAN+rVV10": {"on_each_member's_sign": {"agree": 3, "disagree": 0}, "on_each_pair's_order": {"agree": 3, "disagree": 0}, "mean_difference": 26.7, "mean_absolute_difference_as_percent_of_the_mean_size": 16.1, "mean_absolute_difference_in_changes_between_members_as_percent_of_their_mean_size": 13.4}}}, {"quantity": "the barrier on the lowest free path found, in meV per formula unit", "methods_and_checks": ["DFT, from structures that the learned potential PET-MAD proposed. Each semilocal functional has its own relaxations, and any other method is a single point on those of r²SCAN+rVV10. A film is a bulk cell, strained from its own composition's stress-free polar phase. A barrier is its top over the starting state, so it leaves out the larger climb from any lower structure on the way. On a free path the rows of atoms needn't reverse in step, so its barrier depends on the cell's size. The main method is r²SCAN+rVV10. The other methods have only the saddle that is highest in the main one. Barriers have no measured values. The nearest checks against measurements follow, for r²SCAN+rVV10. The steepest slope of a uniform reversal's energy against its polarisation, on the route where it's least, against the coercive fields along c of (111) HfO2 films with Ce, Y or Zr: 7.7 times as large on 5 values (mark 50%). This missed our marks. Films switch by nuclei and moving walls."], "members": [{"member": "Hf0.5Zr0.5O2", "r²SCAN+rVV10": 45.2, "r²SCAN": 45.6, "PBEsol": 43.0, "LDA": 39.4, "HSE06": 44.1}, {"member": "HfO2", "r²SCAN+rVV10": 54.2, "r²SCAN": 57.2, "PBEsol": 52.4, "LDA": 53.3, "HSE06": 60.3}, {"member": "ZrO2", "note": "Its rows are in step at its top.", "r²SCAN+rVV10": 30.2, "r²SCAN": 31.2, "PBEsol": 30.5, "LDA": 24.9}]}, {"quantity": "the polarisation that reverses by the tetragonal structure, in μC/cm²", "methods_and_checks": ["DFT, from structures that the learned potential PET-MAD proposed. Each semilocal functional has its own relaxations, and any other method is a single point on those of r²SCAN+rVV10. A film is a bulk cell, strained from its own composition's stress-free polar phase. The nearest checks against measurements follow, for r²SCAN+rVV10. The polarisation by the tetragonal route, against spontaneous ones inferred from Y-doped HfO2 films: 12% off on 3 values (mark 20%). This met our marks. That polarisation, against √3 times the remanent one of (111) HfO2 films with Ce, Y or Zr: 2.1 times as large on 5 values (mark 20%); the changes are 46% off; 2 of 2 go the right way. This missed our marks. A remanent value counts only the part of a film that is polar and switches."], "members": [{"member": "Hf0.5Zr0.5O2", "r²SCAN+rVV10": 49.4, "r²SCAN": 47.9, "PBEsol": 50.2, "LDA": 51.9}, {"member": "HfO2", "r²SCAN+rVV10": 50.0, "r²SCAN": 48.4, "PBEsol": 50.5, "LDA": 52.6}, {"member": "ZrO2", "r²SCAN+rVV10": 48.9, "r²SCAN": 47.3, "PBEsol": 49.8, "LDA": 51.3}], "agreement": {"margin": 0.3, "all methods": {"on_each_member's_sign": {"agree": 3, "disagree": 0}, "on_each_pair's_order": {"agree": 2, "disagree": 0, "too_close_to_tell": 1}}, "r²SCAN against r²SCAN+rVV10": {"on_each_member's_sign": {"agree": 3, "disagree": 0}, "on_each_pair's_order": {"agree": 3, "disagree": 0}, "mean_difference": -1.57, "mean_absolute_difference_as_percent_of_the_mean_size": 3.2, "mean_absolute_difference_in_changes_between_members_as_percent_of_their_mean_size": 9.1}, "PBEsol against r²SCAN+rVV10": {"on_each_member's_sign": {"agree": 3, "disagree": 0}, "on_each_pair's_order": {"agree": 2, "disagree": 0, "too_close_to_tell": 1}, "mean_difference": 0.733, "mean_absolute_difference_as_percent_of_the_mean_size": 1.5, "mean_absolute_difference_in_changes_between_members_as_percent_of_their_mean_size": 36.4}, "LDA against r²SCAN+rVV10": {"on_each_member's_sign": {"agree": 3, "disagree": 0}, "on_each_pair's_order": {"agree": 3, "disagree": 0}, "mean_difference": 2.5, "mean_absolute_difference_as_percent_of_the_mean_size": 5.1, "mean_absolute_difference_in_changes_between_members_as_percent_of_their_mean_size": 18.2}}}, {"quantity": "the polarisation that reverses across the cation planes, in μC/cm²", "methods_and_checks": ["DFT, from structures that the learned potential PET-MAD proposed. Each semilocal functional has its own relaxations, and any other method is a single point on those of r²SCAN+rVV10. A film is a bulk cell, strained from its own composition's stress-free polar phase. The nearest checks against measurements follow, for r²SCAN+rVV10. The polarisation by the tetragonal route, against spontaneous ones inferred from Y-doped HfO2 films: 12% off on 3 values (mark 20%). This met our marks. That polarisation, against √3 times the remanent one of (111) HfO2 films with Ce, Y or Zr: 2.1 times as large on 5 values (mark 20%); the changes are 46% off; 2 of 2 go the right way. This missed our marks. A remanent value counts only the part of a film that is polar and switches."], "members": [{"member": "Hf0.5Zr0.5O2", "r²SCAN+rVV10": 67.2, "r²SCAN": 68.2, "PBEsol": 66.9, "LDA": 67.1}, {"member": "HfO2", "r²SCAN+rVV10": 67.5, "r²SCAN": 68.6, "PBEsol": 67.2, "LDA": 67.1}, {"member": "ZrO2", "r²SCAN+rVV10": 66.5, "r²SCAN": 67.6, "PBEsol": 66.2, "LDA": 66.5}], "agreement": {"margin": 0.3, "all methods": {"on_each_member's_sign": {"agree": 3, "disagree": 0}, "on_each_pair's_order": {"agree": 2, "disagree": 0, "too_close_to_tell": 1}}, "r²SCAN against r²SCAN+rVV10": {"on_each_member's_sign": {"agree": 3, "disagree": 0}, "on_each_pair's_order": {"agree": 2, "disagree": 0, "too_close_to_tell": 1}, "mean_difference": 1.07, "mean_absolute_difference_as_percent_of_the_mean_size": 1.6, "mean_absolute_difference_in_changes_between_members_as_percent_of_their_mean_size": 10.0}, "PBEsol against r²SCAN+rVV10": {"on_each_member's_sign": {"agree": 3, "disagree": 0}, "on_each_pair's_order": {"agree": 2, "disagree": 0, "too_close_to_tell": 1}, "mean_difference": -0.3, "mean_absolute_difference_as_percent_of_the_mean_size": 0.4, "mean_absolute_difference_in_changes_between_members_as_percent_of_their_mean_size": 0.0}, "LDA against r²SCAN+rVV10": {"on_each_member's_sign": {"agree": 3, "disagree": 0}, "on_each_pair's_order": {"agree": 2, "disagree": 0, "too_close_to_tell": 1}, "mean_difference": -0.167, "mean_absolute_difference_as_percent_of_the_mean_size": 0.2}}}]}